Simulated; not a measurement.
{"formula": "LaAuO", "space_group": "P4/nmm", "property": "point defect", "of": {"defect": "Cl on O's site"}, "method": {"name": "r²SCAN supercell at one k-point, searched from several starting structures in PBEsol, corrected for its size, and set against HSE06's band edges", "program": "VASP 6.6.1, with our DFT code for the band edges and the permittivity, and pydefect 0.10.1 for the correction"}, "notes": ["Charges from +1 to −1 were calculated, in a supercell of 48 atoms whose images lie 11.1 Å apart. There, at one mean-value k-point, away from Γ, VASP relaxed ten defect structures with PBEsol, and then, with r²SCAN, the best at each charge that the defect held. A relaxation stops, often at its first step in the second functional, once it is predicted to gain under 4 meV more in the first or 8 meV in the second, and that gain is counted. One that runs out of steps may have up to 50 meV left. The size correction (after Kumagai and Oba) uses a static permittivity of 19 to 27 by axis.", "Cl₂ and O₂ are taken as no richer than at 1000 K and 1 bar, and all else is at 0 K.", "Only the nearest neighbours are listed, so longer bonds may be left out."], "caution": "Some of these results are doubtful; see the notes after them.", "structure": {"origin_choice": 2, "cell": {"a": 4.05, "c": 7.562}, "sites": [["La", "2c", 0.25, 0.25, 0.1633], ["Au", "2c", 0.25, 0.25, 0.587], ["O", "2a", 0.75, 0.25, 0]], "relaxed_in": "r²SCAN", "starting_structure": "a calculated one, made by putting other elements into a structure from the Materials Project or the Crystallography Open Database and relaxing it with the learned potential PET-OMat"}, "values": {"host_band_gap_eV": 0.38, "stable_charges": [1, 0], "transition_levels": [{"charges": "+1/0", "above_valence_band_eV": 0.37, "below_conduction_band_eV": 0.01, "kind": "shallow donor"}], "formation_energy_with_fermi_level_at_valence_band_top_eV": {"+1": 1.47, "0": 1.84}, "formation_energy_with_fermi_level_in_mid_gap_eV": 1.66, "growth_for_these_energies": {"favours_the_defect": "most", "chemical_potentials_from_elements_at_0_K_eV": {"Cl": -3.77, "O": -5.01}, "in_equilibrium_with": ["solid LaAu₂ from the Materials Project", "solid LaOCl from the Materials Project"]}}, "ground_state": {"method": "r²SCAN", "program": "our DFT code", "energy_above_hull_meV_per_atom": 0, "magnetic_order": "none"}, "notes_on_the_results": {"notes": ["The perfect crystal gains by a distortion that a defect or a carrier set off in another calculation, so it is probably unstable at 0 K, and these numbers are for the undistorted form.", "Aligned by the mean electrostatic potential, HSE06's valence-band top lies 0.01 eV below r²SCAN's, and its conduction-band bottom 0.12 eV below r²SCAN's, whose gap is 0.49 eV with the supercell's settings. These values leave out spin–orbit coupling, which narrows the ground state's gap by 0.04 eV. Unless it is said below, a deep level stays put while those edges move, so its depth changes by that edge's shift.", "The level (+1/0) is shallow: no deeper state of its electron was found by a search that began in PBEsol, and a hydrogen-like model with a calculated band mass of 0.38 free-electron masses binds it by under 0.01 eV.", "At a charge of +1, it has 4 La at 2.69 Å and 4 O at 2.86 Å, where O had 4 La at 2.37 Å and 4 O at 2.86 Å.", "Much of the conduction-band bottom lies on La, whose 4f levels r²SCAN misplaces, so the defect's levels are less sure than usual. At a charge of −1 the extra electrons spread widely from each of the search's usual starting structures that settled in PBEsol, whose conduction band lies too low. So four distorted starting structures were relaxed again at a k-point where that band lies 0.60 eV higher. None gave a settled structure with those electrons localised in the gap. A DX centre isn't ruled out.", "The remaining notes are on the crystal's structure and ground state.", "In r²SCAN, a gap as narrow as this crystal's is often half the real one, or less."], "on_the_method": {"known_error": "Twenty donors' levels were 0.15 eV from measured ones on average, but the seven deeper than 0.1 eV were 0.4 off and the worst 1.4; formation energies were 0.5 eV off for Schottky and Frenkel pairs, nearly all in halides, and a like calculation of neutral oxygen vacancies was 0.8 eV off."}}, "run_times": {"this_property": ["Our DFT code, r²SCAN single point (6 atoms, 64 k-points): 5 s on 4 vCPUs (Intel Xeon 6975P-C).", "Our DFT code, HSE06 single point with band energies (6 atoms, 128 k-points, bands at 3 k-points): 47 s on 16 vCPUs (AMD EPYC).", "Our DFT code, r²SCAN single point with band energies (6 atoms, 144 k-points, bands at 4 k-points): 7 s on 4 vCPUs (AMD EPYC).", "Our DFT code, r²SCAN DFPT Γ-point phonons, permittivity and Born charges with their ground state (6 atoms, 192 k-points, 1,183-point k-mesh for the density and further k-points of its own for the field's response): 78 s on 4 vCPUs (Intel Xeon 6975P-C).", "pydefect, finite-size charge corrections, 9 runs: 2 s each on 4 vCPUs (AMD EPYC), summing to 18 s.", "Its runs, timed or not, include those on the perfect crystal, and any on an element, but not those behind its hull of competing phases."]}}